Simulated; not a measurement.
{"formula": "Sc7P3", "space_group": "P6_3mc", "property": "magnetic moments under pressure", "method": {"name": "r²SCAN, from cells of slightly less and more volume with the shape and atoms relaxed, at 0 K", "program": "dft", "known_error": "In our tests of r²SCAN on three strongly magnetic metals, the net moment's fall with pressure was within 12% of the measured one in two of them, but three times too small in YFe₂, and in 29 crystals whose d ln m/d ln V was 1 or more, another meta-GGA found no magnetic order in half, and typically differed by a factor of two in the rest."}, "caution": "The crystal's structure or ground state is in some doubt; see the notes after the results.", "values": {"log_moment_slope_with_log_volume": -0.57, "hydrostatic_bulk_modulus_GPa": 83.1}, "structure": {"cell": {"a": 8.97, "c": 5.675}, "sites": [["Sc", "2b", "1/3", "2/3", 0], ["Sc", "6c", 0.1237, 0.8763, 0.1715], ["Sc", "6c", 0.4651, 0.5349, 0.4356], ["P", "6c", 0.1915, 0.8085, 0.728]], "relaxed_in": "r²SCAN", "starting_structure": "a calculated one from the Materials Project"}, "ground_state": {"method": "r²SCAN", "program": "dft", "energy_above_hull_meV_per_atom": 9, "magnetic_order": "ferromagnetic", "kind_of_order_is_decided_in_this_method": false}, "notes_on_the_results": {"notes": ["With 2% less and more volume (steps of 0.02 in ln V), and the shape and atoms relaxed, in the same magnetic order, the pressure changes by +1.73 and −1.60 GPa, which is a bulk modulus of 83.1 GPa. Each 1% of volume changes a by 0.24% and c by 0.52%.", "The integral of the spin density's size, which is 0.12 μB per atom, changes by +1.13% when squeezed and by −1.17% when stretched, so d ln m/d ln V is −0.57. The net moment changes by −0.002 and −0.002 μB per formula unit.", "The remaining notes are on the crystal's structure and ground state.", "The magnetic order is undecided, since a rougher run with opposed spins, which are slight within the atomic spheres, ended near or below parallel spins and wasn't followed up. DFT often gives a metal weak moments that the real one lacks, so this one's may not be real."]}, "run_times": {"this_property": ["r²SCAN relaxation in a fixed cell, 7 runs (20 atoms, 324 k-points, spin-polarised): from 73 s (2 steps) to 3.0 min (5 steps) on 16 vCPUs (AMD EPYC), summing to 14 min."]}}